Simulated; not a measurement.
{"formula": "SmCuCd", "space_group": "P-62m", "property": "phonon-limited electrical resistivity", "method": {"name": "Harmonic phonons and their coupling to the electrons by linear response in r²SCAN, without spin–orbit coupling, and then the Boltzmann equation, whose result our own script scales to the converged plasma energy", "program": "our DFT code", "known_error": "In our tests it gave 0.35 to 1.6 times the measured resistivities of 37 compounds, and typically 0.85 times, but no crystal in those tests has 4f moments."}, "notes": ["The mesh of phonons stands for a supercell 12 Å wide. The electrons' smearing of 0.4 eV, with which the phonons were calculated, can hide a weak charge-density wave. For the sums over the Fermi surface, the phonons and their coupling were interpolated onto a much denser mesh.", "The resistivity that is given without an axis is the inverse of the conductivity's mean over directions, the mean free path is a mean too, and the plasma energy a root mean square.", "The 4f moments of Sm, which would scatter the carriers too, are left out.", "In our tests on 20 superconductors, λ in r²SCAN was typically 1.5 times the value inferred from experiment.", "The remaining notes are on the crystal's structure and ground state.", "Sm is calculated as trivalent, with its 4f electrons held in the core, so their moment and levels are left out. Its PAW file is pslibrary's, regenerated with an added f projector that was set by agreement with VASP."], "caution": "Some of these results are doubtful; see the notes after them.", "structure": {"cell": {"a": 7.475, "c": 3.995}, "sites": [["Sm", "3f", 0.4137, 0, 0], ["Cu", "1a", 0, 0, 0], ["Cu", "2d", "1/3", "2/3", 0.5], ["Cd", "3g", 0.7543, 0, 0.5]], "relaxed_in": "r²SCAN", "starting_structure": "a calculated one from the Materials Project"}, "values": {"resistivity_300K_microohm_cm": 39, "resistivity_by_axis_300K_microohm_cm": {"a": 51, "c": 26}, "resistivity_rise_300K_percent_per_K": 0.34, "resistivity_77K_microohm_cm": 8.1, "resistivity_of_8nm_wire_along_best_of_three_axes_300K_microohm_cm": 31, "current_weighted_mean_free_path_300K_nm": 4.3, "drude_lifetime_300K_fs": 7.9, "electronic_thermal_conductivity_by_wiedemann_franz_300K_W_per_m_K": 19, "plasma_energy_eV": 4.0, "plasma_energy_by_axis_eV": {"a": 3.4, "c": 5.0}, "root_mean_square_fermi_speed_1e6_m_per_s": 0.43, "states_of_both_spins_at_fermi_level_per_eV_per_atom": 0.7, "electron_phonon_coupling_lambda": 0.5, "transport_electron_phonon_coupling": 0.52, "phonon_energy_below_which_half_of_the_transport_coupling_lies_meV": 10, "phonon_energy_below_which_half_of_the_resistivity_at_77K_lies_meV": 9.3}, "ground_state": {"method": "r²SCAN", "program": "our DFT code", "energy_above_hull_meV_per_atom": 1, "magnetic_order_without_4f_moments": "none"}, "notes_on_the_results": {"notes": ["In μΩ cm, the resistivity is 1207 times the transport coupling, λ_tr, over the square of the plasma energy in eV, times 0.98 for how fully 300 K excites the phonons, and times 1.00 for the rest: the current favours the states that scatter least, and the bands change within kT of the Fermi level. The rise with temperature and the value at 77 K are by Ziman's formula, which at 77 K lay 10 to 80% above the full Boltzmann equation in our tests.", "The wire is a square one along c, the best of three directions at right angles, whose walls scatter every electron diffusely. Wires in other directions may differ: in our two tests on cubic metals, they gave up to 7% more in NiAl, and about twice as much in ReO₃.", "The mean free path isn't scaled to the converged plasma energy, and its convergence with the mesh for the Fermi surface wasn't checked. With an eighth of the points on the mesh for the Fermi surface, the resistivity comes out within 1%, and the wire's differs by under 1%. The full mesh's density of states is within 3% of the converged one. The phonons' own mesh wasn't refined. At q = (0, 0, 0.5) and q = (0.5, 0, 0.5) in the reciprocal axes of the cell that is given, where a distortion would double the primitive cell, the phonons are merely interpolated, so an instability there could be missed."]}, "run_times": {"this_property": ["Our DFT code, r²SCAN single point, 2 runs (9 atoms): 14 s (54 k-points) and 46 s (588 k-points) on 4 vCPUs (Intel Xeon).", "Our DFT code, r²SCAN relaxation (9 atoms, 250 k-points, 4 steps): 38 s on 4 vCPUs (Intel Xeon).", "Our DFT code, r²SCAN DFPT electron–phonon coupling with its ground state, Boltzmann resistivity and Eliashberg equations (9 atoms, 324 k-points, 12-point q-mesh, 6,144-point fine k- and q-mesh): 9.5 min on 60 vCPUs (AMD EPYC).", "Together these used 9.6 vCPU-hours."]}}